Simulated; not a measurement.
{"series": "Exchange of NMe2 in MCp(NMe2)3 with HF, in the gas", "what_changes": "the central atom, M", "about": "These values are gathered from the members' own records, and the series may have further members that aren't given here. A pair of members is compared in the methods that have both. The methods disagree on it if two put it in opposite orders, each by more than any stated margin, and it's otherwise too close to tell if one is within that margin. Signs are counted likewise. A percentage is null where the mean size is within the margin. Agreement between methods doesn't show that they're right.", "quantities": [{"quantity": "the reaction's enthalpy at 298 K, in kJ/mol", "methods_and_checks": ["Single points, in Gaussian bases, on PBE0-D3(BJ) structures, with shared vibrational and spin–orbit terms. CCSD(T) is in a triple-zeta basis, with MP2's correction to quadruple zeta. A member may never have been made. The check that follows covers only the members that are marked as within it. On 30 measured exchange enthalpies (nearly all the mean, per ligand, of replacing all of a centre's halides, methyls or hydrides with HF or water), ωB97M-V is off by a mean of 5 kJ/mol (11%), and passes the marks that were set beforehand."], "members": [{"member": "TiCp(NMe2)3", "ωB97M-V": -113.9, "PBE0-D3(BJ)": -108.4, "r²SCAN-D4": -117.4, "ωB97M(2)": -104.4, "CCSD(T)": -95.2}, {"member": "ZrCp(NMe2)3", "ωB97M-V": -121.6, "PBE0-D3(BJ)": -116.0, "r²SCAN-D4": -124.7, "ωB97M(2)": -117.8, "CCSD(T)": -109.2}, {"member": "HfCp(NMe2)3", "ωB97M-V": -116.4, "PBE0-D3(BJ)": -112.5, "r²SCAN-D4": -121.4, "ωB97M(2)": -110.9, "CCSD(T)": -112.1}], "agreement": {"margin": 4.0, "all methods": {"on_each_member's_sign": {"agree": 3, "disagree": 0}, "on_each_pair's_order": {"agree": 1, "disagree": 0, "too_close_to_tell": 2}}, "PBE0-D3(BJ) against ωB97M-V": {"on_each_member's_sign": {"agree": 3, "disagree": 0}, "on_each_pair's_order": {"agree": 1, "disagree": 0, "too_close_to_tell": 2}, "mean_difference": 5.0, "mean_absolute_difference_as_percent_of_the_mean_size": 4.3, "mean_absolute_difference_in_changes_between_members_as_percent_of_their_mean_size": 22.1}, "r²SCAN-D4 against ωB97M-V": {"on_each_member's_sign": {"agree": 3, "disagree": 0}, "on_each_pair's_order": {"agree": 1, "disagree": 0, "too_close_to_tell": 2}, "mean_difference": -3.87, "mean_absolute_difference_as_percent_of_the_mean_size": 3.3, "mean_absolute_difference_in_changes_between_members_as_percent_of_their_mean_size": 24.7}, "ωB97M(2) against ωB97M-V": {"on_each_member's_sign": {"agree": 3, "disagree": 0}, "on_each_pair's_order": {"agree": 2, "disagree": 0, "too_close_to_tell": 1}, "mean_difference": 6.27, "mean_absolute_difference_as_percent_of_the_mean_size": 5.3, "mean_absolute_difference_in_changes_between_members_as_percent_of_their_mean_size": 74.0}, "CCSD(T) against ωB97M-V": {"on_each_member's_sign": {"agree": 3, "disagree": 0}, "on_each_pair's_order": {"agree": 1, "disagree": 0, "too_close_to_tell": 2}, "mean_difference": 11.8, "mean_absolute_difference_as_percent_of_the_mean_size": 10.1, "mean_absolute_difference_in_changes_between_members_as_percent_of_their_mean_size": 187.0}}}, {"quantity": "the saddle point's enthalpy over the separate reactants at 298 K, in kJ/mol", "methods_and_checks": ["Single points, in Gaussian bases, on PBE0-D3(BJ) structures, with shared vibrational and spin–orbit terms. CCSD(T) is in a triple-zeta basis, with MP2's correction to quadruple zeta. A member may never have been made. The check that follows covers only the members that are marked as within it. A check on 9 measured activation energies (of β-hydride elimination from alkyls of B, Al and Ga, and of the decay of SiH4, Si2H6 and GeH4) missed its marks, as only 5 gave a saddle in PBE0. With ωB97M-V added for such saddles, 9 of the same cases give one, and ωB97M-V is off by a mean of 10 kJ/mol (6.3%), and most on Si2H6, whose saddle lies under its products. Its changes between like molecules are 83% off, and too few are clear for a verdict. Any complex of the two reactants isn't calculated here. Where a Lewis acid meets a base such as NH3 or H2O, the barrier from their complex can be higher by 100 kJ/mol or more."], "members": [{"member": "TiCp(NMe2)3", "note": "The saddle lies below the separate reactants, which first bind to each other.", "ωB97M-V": -34.6, "PBE0-D3(BJ)": -33.6, "r²SCAN-D4": -40.2, "ωB97M(2)": -33.9, "CCSD(T)": -29.3}, {"member": "ZrCp(NMe2)3", "note": "The saddle lies below the separate reactants, which first bind to each other.", "ωB97M-V": -54.7, "PBE0-D3(BJ)": -56.9, "r²SCAN-D4": -63.3, "ωB97M(2)": -52.9, "CCSD(T)": -50.5}, {"member": "HfCp(NMe2)3", "note": "The saddle lies below the separate reactants, which first bind to each other.", "ωB97M-V": -51.0, "PBE0-D3(BJ)": -52.6, "r²SCAN-D4": -58.8, "ωB97M(2)": -49.8, "CCSD(T)": -45.5}], "agreement": {"margin": 4.0, "all methods": {"on_each_member's_sign": {"agree": 3, "disagree": 0}, "on_each_pair's_order": {"agree": 2, "disagree": 0, "too_close_to_tell": 1}}, "PBE0-D3(BJ) against ωB97M-V": {"on_each_member's_sign": {"agree": 3, "disagree": 0}, "on_each_pair's_order": {"agree": 2, "disagree": 0, "too_close_to_tell": 1}, "mean_difference": -0.933, "mean_absolute_difference_as_percent_of_the_mean_size": 3.4, "mean_absolute_difference_in_changes_between_members_as_percent_of_their_mean_size": 15.9}, "r²SCAN-D4 against ωB97M-V": {"on_each_member's_sign": {"agree": 3, "disagree": 0}, "on_each_pair's_order": {"agree": 2, "disagree": 0, "too_close_to_tell": 1}, "mean_difference": -7.33, "mean_absolute_difference_as_percent_of_the_mean_size": 15.7, "mean_absolute_difference_in_changes_between_members_as_percent_of_their_mean_size": 14.9}, "ωB97M(2) against ωB97M-V": {"on_each_member's_sign": {"agree": 3, "disagree": 0}, "on_each_pair's_order": {"agree": 2, "disagree": 0, "too_close_to_tell": 1}, "mean_difference": 1.23, "mean_absolute_difference_as_percent_of_the_mean_size": 2.6, "mean_absolute_difference_in_changes_between_members_as_percent_of_their_mean_size": 5.5}, "CCSD(T) against ωB97M-V": {"on_each_member's_sign": {"agree": 3, "disagree": 0}, "on_each_pair's_order": {"agree": 2, "disagree": 0, "too_close_to_tell": 1}, "mean_difference": 5.0, "mean_absolute_difference_as_percent_of_the_mean_size": 10.7, "mean_absolute_difference_in_changes_between_members_as_percent_of_their_mean_size": 6.5}}}]}